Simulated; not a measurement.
{"formula": "Ac3MoN5", "space_group": "I4/mcm", "property": "electric field gradients and quadrupole couplings", "method": {"name": "r²SCAN", "program": "dft", "known_error": "In our tests on 74 crystals, 83 quadrupole couplings of various elements lay typically 10% from the measured ones, and within 25% four times in five, though small ones can be far off."}, "notes": ["The gradients are for atoms at rest. Vzz is the tensor's principal value of largest size. A coupling is the size of eQVzz/h, for the isotope's tabulated quadrupole moment Q (Stone, IAEA, INDC(NDS)-0833, 2021). A site's number counts its element's sites in the structure's order.", "We haven't compared a gradient at Ac1 and Ac2 with measurement, so the known error doesn't cover it.", "The values leave out spin–orbit coupling.", "The remaining notes are on the crystal's structure and ground state.", "With spin–orbit coupling a gap in r²SCAN is usually too narrow, so it needn't be nearer the real one than the gap without."], "values": {"sites": {"Ac1": {"Vzz_1e21_V_per_m2": -11.3, "asymmetry": 0.0}, "Ac2": {"Vzz_1e21_V_per_m2": -42.1, "asymmetry": 0.56}, "Mo": {"Vzz_1e21_V_per_m2": -2.23, "asymmetry": 0.0, "isotope": "95Mo", "quadrupole_coupling_size_MHz": 1.18, "highest_NQR_line_MHz": 0.355}, "N1": {"Vzz_1e21_V_per_m2": 3.02, "asymmetry": 0.0, "Vzz_axis": "along c", "isotope": "14N", "quadrupole_coupling_size_MHz": 1.49, "highest_NQR_line_MHz": 1.12}, "N2": {"Vzz_1e21_V_per_m2": -1.93, "asymmetry": 0.48, "Vzz_axis": "towards a neighbouring Mo", "isotope": "14N", "quadrupole_coupling_size_MHz": 0.953, "highest_NQR_line_MHz": 0.83}}}, "structure": {"cell": {"a": 7.204, "c": 11.937}, "sites": [["Ac", "4a", 0, 0, 0.25], ["Ac", "8h", 0.1789, 0.6789, 0], ["Mo", "4b", 0, 0.5, 0.25], ["N", "4c", 0, 0, 0], ["N", "16l", 0.1444, 0.6444, 0.3446]], "relaxed_in": "r²SCAN", "starting_structure": "a calculated one from the Alexandria database"}, "ground_state": {"method": "r²SCAN", "program": "dft", "energy_above_hull_meV_per_atom": 0, "magnetic_order": "none"}, "notes_on_the_results": {"notes": ["By Löwdin's projections, N1's p orbital along the axis of Vzz holds 1.29 electrons, and the two across it 1.38 each on average; N2's p orbital along the axis of Vzz holds 1.34 electrons, and the two across it 1.34 each on average. These counts move charge from anions to cations, so they compare only between sites with like neighbours, and to about 0.03 electron. In our tests an imbalance of under 0.2 electron followed the gradient poorly.", "The remaining notes are on the crystal's structure and ground state.", "At its size, the gap in r²SCAN is typically 20 to 40% too narrow, by our tests, and can be under half the real one."]}, "run_times": {"this_property": ["r²SCAN single point with electric field gradients (18 atoms, 5×5×5 k-mesh): 15 s on 4 vCPUs (Intel Xeon).", "r²SCAN single point (18 atoms, 5×5×5 k-mesh): 30 s on 4 vCPUs (Intel Xeon).", "Together these used 3.0 vCPU-minutes."]}}